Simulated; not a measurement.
{"formula": "Mg2MnWO6", "space_group": "R3", "property": "relaxed structure and formation energy", "method": {"name": "r²SCAN+U (U = 1.7 eV on Mn and 3 eV on W)", "program": "dft", "known_error": "On oxides and halides with a U in our tests, it missed measured formation enthalpies by 0.03 eV per atom and volumes by 1% on average. Its competing phases and elements may have used any of our builds. Put on one zero, their energies agreed within 0.13 meV per atom in nine of ten, but about one magnetic run in fifty ended in another state."}, "notes": ["A learned potential took the relaxation's first steps, and DFT finished it. No distortion of lower symmetry was looked for, except any that an order of spins or orbitals brings, so the crystal may be unstable against one.", "The values with spin–orbit coupling rest on a further run, with no atom moved and the spins started along c. All the others leave it out.", "The hull is built from a list of measured and predicted phases of these elements, in the same method. Most of those were relaxed by a learned potential and then loosely by DFT, which in a few left the potential's cell as it was.", "The energies of the metals with a U, and of O₂, F₂ and Cl₂, each have a shift that is fitted to measured formation enthalpies.", "A label such as Mg1 counts that element's sites, in the structure's order.", "The formation energy is relative to hcp Mg, Mn's fitted energy, W's fitted energy and O₂'s fitted energy.", "The relaxed crystal is itself among the listed phases, one from the Materials Project.", "Its gap is called direct or indirect in the zone of the magnetic cell, which is twice as large as the crystal's primitive cell and folds its bands.", "The formation energy isn't corrected for spin–orbit coupling.", "In our tests on oxides of divalent Mn or Ni, the gap in r²SCAN with a U was mostly too narrow, by up to 1.8 eV.", "With spin–orbit coupling a gap in r²SCAN+U is usually too narrow, so it needn't be nearer the real one than the gap without.", "r²SCAN+U can choose the wrong magnetic order, or give one to a crystal that really has none."], "values": {"formation_energy_eV_per_atom": -2.555, "energy_above_hull_meV_per_atom": 17, "band_gap_eV": 2.43, "gap_is_direct": false, "least_direct_gap_eV": 2.49, "density_g_per_cm3": 5.86, "volume_Å3_per_atom": 10.87, "magnetic_order": "antiferromagnetic", "kind_of_order_is_decided_in_this_method": true, "net_moment_μB_per_formula_unit": 0.0, "band_gap_with_spin_orbit_eV": 2.32, "dimensions_of_bonding": 3, "is_polar": true, "nearest_neighbours_Å": {"W–O": 1.88, "Mg–O": 2.0, "Mn–O": 2.06}, "neighbours": {"Mg1": "6 O (3 at 2.00 and 3 at 2.19 Å) [MgO₆ octahedron, angles 78 to 105°]", "Mg2": "6 O (3 at 2.08 and 3 at 2.14 Å) [MgO₆ octahedron, angles 74 to 102°]", "Mn": "6 O (3 at 2.06 and 3 at 2.34 Å) [MnO₆ octahedron, uneven bonds, angles 77 to 105°]", "W": "6 O (3 at 1.88 and 3 at 1.99 Å) [WO₆ octahedron, angles 81 to 99°]", "O1": "1 W at 1.88 Å, 2 Mg at 2.08 and 2.19 Å and 1 Mn at 2.34 Å", "O2": "1 W at 1.99 Å, 2 Mg at 2.00 and 2.14 Å and 1 Mn at 2.06 Å"}, "shortest_distances_of_other_pairs_Å": {"Mg–W": 2.86, "Mg–Mn": 3.04, "Mn–W": 3.69, "Mg–Mg": 3.8}, "lowest_mixture_of_other_formulas": [{"formula": "MnWO4", "space_group": "P2/c", "share_of_atoms": 0.6, "formation_energy_eV_per_atom": -2.255, "structure_is_from": "the Materials Project"}, {"formula": "MgO", "space_group": "Fm-3m", "share_of_atoms": 0.4, "formation_energy_eV_per_atom": -3.047, "structure_is_from": "the Materials Project"}], "energy_above_that_mixture_meV_per_atom": 17}, "structure": {"cell": {"a": 5.182, "c": 14.025}, "sites": [["Mg", "3a", 0, 0, 0], ["Mg", "3a", 0, 0, 0.4999], ["Mn", "3a", 0, 0, 0.2167], ["W", "3a", 0, 0, 0.7035], ["O", "9b", 0.0035, 0.6424, 0.4338], ["O", "9b", 0.0077, 0.291, 0.6093]], "relaxed_in": "r²SCAN+U (U = 1.7 eV on Mn and 3 eV on W)", "before_relaxation": {"source": "a calculated one from the Materials Project", "space_group": "R3", "cell": {"a": 5.256, "c": 14.251}, "sites": [["Mg", "3a", 0, 0, 0], ["Mg", "3a", 0, 0, 0.4975], ["Mn", "3a", 0, 0, 0.2143], ["W", "3a", 0, 0, 0.7011], ["O", "9b", 0.0029, 0.6423, 0.4341], ["O", "9b", 0.0079, 0.2921, 0.609]]}}, "notes_on_the_results": {"notes": ["Through its 6 O, Mg1 shares a face with 1 Mn, edges with 3 W, and corners with 6 Mg (Mg–O–Mg 125 to 133°) and 3 Mn. Through its 6 O, Mg2 shares a face with 1 W, edges with 3 Mn, and corners with 6 Mg (Mg–O–Mg 125 to 133°) and 3 W. Through its 6 O, Mn shares a face with 1 Mg, edges with 3 Mg, and corners with 3 Mg and 6 W. Through its 6 O, W shares a face with 1 Mg, edges with 3 Mg, and corners with 3 Mg and 6 Mn.", "Another structure of this formula, one from the Materials Project in space group P2_1/c, lies 54 meV per atom above the crystal.", "Occupations of the d shells' natural orbitals, out of 1 for each spin, with U = 1.7 eV on Mn and 3 eV on W: Mn, majority 1.00 × 2, 0.99, 0.97 × 2 and minority 0.09 × 2, 0.04, 0.03 × 2; W, 0.40 × 2, 0.34 × 2, 0.33 in both spins."]}, "run_times": {"relaxation_and_ground_state": ["r²SCAN+U single point, 7 runs (spin-polarised): from 9 s (10 atoms, 98 k-points) to 28 s (10 atoms, 392 k-points) on 4 vCPUs, summing to 1.9 min.", "r²SCAN+U single point, 3 runs (20 atoms, spin-polarised): from 12 s (54 k-points, light settings) to 27 s (196 k-points) on 16 vCPUs, summing to 54 s.", "r²SCAN+U relaxation (10 atoms, 98 k-points, spin-polarised, 7 steps): 14 s on 4 vCPUs (AMD EPYC 9R45).", "r²SCAN+U single point with band energies (20 atoms, 196 k-points, bands at 48 k-points, spin-polarised): 4 s on one H100 GPU.", "r²SCAN+U single point with band energies, 2 runs (20 atoms, 196 k-points, spin-polarised): 13 s (bands at 24 k-points) and 14 s (bands at 30 k-points) on 16 vCPUs (AMD EPYC).", "r²SCAN+U single point with band energies (20 atoms, 32 k-points, bands at 12 k-points, spin-polarised): 21 s on 4 vCPUs (Intel Xeon 6975P-C).", "r²SCAN+U+SOC single point with band energies (20 atoms, 32 k-points, bands at 12 k-points): 74 s on 16 vCPUs (Intel Xeon).", "r²SCAN+U+SOC single point with band energies (20 atoms, 32 k-points, with a search for the band edges over many further k-points): 38 s on one H100 GPU.", "Together these used 51 vCPU-minutes and 41 s of an H100."]}}